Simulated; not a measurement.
{"formula": "Sr7ZrSi6O21", "space_group": "R-3", "property": "phonon spectrum", "method": {"name": "harmonic phonons by finite displacements in r²SCAN", "program": "Our DFT code for the forces and phonopy 4.13 for the interpolation, with our own scripts for the force constants and sums", "known_error": "In our tests of r²SCAN, 11 of 136 crystals with a measured structure had an imaginary mode, and in 7 crystals whose lowest mode was at 20i to 73i cm⁻¹, VASP's lay within 9 cm⁻¹ of it."}, "notes": ["The force constants are from frozen waves at 4 distinct wavevectors, on a superlattice that is at least 16 Å across.", "The LO–TO splitting is from Born charges and ε∞ found by perturbation theory in our DFT code with r²SCAN.", "The optical frequencies at Γ are without the shift of the longitudinal modes.", "The zone's boundary is listed only where a wave doubles the cell.", "The dispersion's lines are in the reciprocal axes of the conventional cell, and run from Γ up to the wave that doubles the primitive cell. A point with * is interpolated, which is least sure for the lowest branches, and can make a real mode imaginary. At ζ = 0 the longitudinal modes have their shift for that direction. Only the lowest and the highest modes are listed, and … stands for the rest.", "A negative frequency is an imaginary one.", "Wavevectors q are in the reciprocal axes of the conventional cell. After ≡ comes the shortest equivalent one.", "The remaining notes are on the crystal's structure and ground state.", "The gap in r²SCAN is typically 20 to 30% too narrow, by our tests."], "caution": "Some of these results are doubtful; see the notes after them.", "values": {"has_imaginary_modes": true, "most_imaginary_frequency_cm-1": -51, "most_imaginary_at": "Γ", "highest_frequency_cm-1": 1070, "optical_frequencies_at_gamma_cm-1": [-51, -7, -7, 37, 37, 71, 82, 86, 86, 92, 92, 92, 100, 100, 104, 107, 107, 116, 134, 141, 141, 141, 146, 151, 151, 160, 160, 164, 174, 177, 177, 178, 178, 189, 189, 203, 211, 211, 214, 235, 235, 243, 275, 279, 279, 290, 291, 291, 304, 313, 313, 352, 352, 355, 355, 358, 362, 388, 388, 396, 401, 401, 425, 453, 453, 459, 466, 473, 473, 486, 486, 501, 508, 508, 513, 545, 573, 573, 635, 636, 636, 843, 858, 858, 908, 917, 917, 921, 921, 929, 930, 930, 1002, 1006, 1006, 1010, 1011, 1011, 1019, 1020, 1020, 1058], "highest_longitudinal_frequency_at_gamma_cm-1": 1067, "frequencies_at_zone_boundary_cm-1": {"q = (0, 0, 3/2) ≡ (0, 1, 1/2)": [-27, 23, 23, 28, 61, 61, 62, 62, 67, 70, 70, 84, 88, 88, 92, 97, 111, 111, 126, 126, 126, 134, 134, 134, 150, 152, 152, 159, 164, 164, 169, 169, 177, 178, 178, 182, 201, 201, 201, 201, 218, 226, 226, 228, 234, 275, 278, 278, 279, 279, 310, 314, 324, 324, 349, 349, 351, 351, 366, 374, 374, 375, 384, 413, 413, 418, 456, 456, 463, 468, 471, 471, 495, 495, 515, 520, 520, 524, 552, 552, 567, 638, 638, 641, 862, 862, 883, 891, 912, 912, 926, 926, 929, 939, 939, 986, 1003, 1003, 1006, 1006, 1009, 1046, 1047, 1047, 1061], "q = (0, 1/2, 1) ≡ (1/2, 1/2, 0)": [-24, 38, 44, 47, 57, 64, 68, 74, 76, 79, 87, 88, 91, 92, 100, 107, 108, 115, 120, 122, 126, 128, 130, 135, 136, 146, 147, 154, 154, 161, 162, 167, 173, 180, 180, 188, 188, 195, 202, 210, 222, 224, 227, 233, 243, 270, 279, 280, 282, 293, 302, 314, 318, 334, 344, 348, 354, 358, 360, 362, 365, 377, 392, 408, 416, 427, 450, 452, 458, 468, 476, 480, 489, 499, 513, 514, 518, 524, 552, 564, 566, 636, 638, 641, 852, 861, 879, 900, 918, 921, 922, 929, 932, 932, 933, 998, 1003, 1004, 1006, 1006, 1021, 1023, 1044, 1046, 1068], "q = (1/2, 0, 1/2)": [-15, 28, 34, 41, 45, 65, 69, 76, 80, 81, 85, 86, 87, 90, 95, 100, 111, 112, 119, 123, 127, 128, 133, 135, 139, 141, 147, 153, 158, 158, 164, 166, 169, 172, 180, 189, 190, 194, 203, 205, 219, 222, 234, 235, 242, 270, 279, 288, 291, 297, 297, 306, 317, 320, 348, 352, 352, 355, 364, 366, 375, 380, 387, 404, 419, 424, 449, 453, 454, 472, 476, 479, 493, 494, 506, 510, 517, 522, 557, 561, 574, 635, 637, 640, 848, 858, 866, 913, 916, 917, 924, 929, 930, 932, 943, 998, 1002, 1006, 1008, 1010, 1020, 1025, 1029, 1058, 1062]}, "dispersion_cm-1": {"(ζ, 0, 0)": {"ζ = 0": [-51, -7, 0, 0, 0, 15, 37, 42, 71, 82, 86, 92, 92, 92, 98, 100, 103, 104, "…", 1011, 1019, 1020, 1020, 1058, 1060], "ζ = 3/4*": [24, 35, 43, 47, 56, 61, 71, 76, 77, 81, 86, 87, 89, 95, 95, "…", 1010, 1034, 1039, 1048, 1067], "ζ = 3/2": [-24, 38, 44, 47, 57, 64, 68, 74, 76, 79, 87, 88, 91, 91, 100, "…", 1021, 1023, 1044, 1046, 1068]}, "(ζ, ζ, 0)": {"ζ = 0": [-51, -7, 0, 0, 0, 15, 37, 42, 71, 82, 86, 92, 92, 92, 98, 100, 103, 104, "…", 1011, 1019, 1020, 1020, 1058, 1060], "ζ = 1/3*": [-26, 33, 37, 43, 51, 62, 65, 71, 74, 78, 82, 87, 88, 93, 101, "…", 1020, 1021, 1037, 1052, 1066], "ζ = 1/2": [-24, 38, 44, 47, 57, 64, 68, 74, 76, 79, 87, 88, 91, 91, 100, "…", 1021, 1023, 1044, 1046, 1068]}, "(0, 0, ζ)": {"ζ = 0": [-24, -7, -7, 0, 0, 0, 37, 37, 72, 82, 86, 86, 92, 92, 93, 100, 100, 104, 107, 107, 118, 135, 141, 141, "…", 1011, 1011, 1013, 1020, 1020, 1058, 1067], "ζ = 3/4*": [38, 43, 43, 56, 56, 67, 76, 76, 82, 84, 84, 85, 91, 91, 104, 105, 105, 119, 120, 120, 124, 128, 128, "…", 1009, 1009, 1009, 1036, 1036, 1041, 1070], "ζ = 3/2": [-27, 23, 23, 28, 61, 61, 62, 62, 67, 70, 70, 84, 88, 88, 93, 97, 111, 111, 126, 126, 126, 134, 134, 134, "…", 1006, 1006, 1009, 1046, 1047, 1047, 1061]}}, "density_of_states": {"bin_width_cm-1": 100, "percent_of_modes": [14, 22, 11, 12, 10, 7, 3, 0, 3, 8, 9], "percent_imaginary": 0.6}, "mean_frequency_cm-1": null, "zero_point_energy_meV_per_atom": null, "vibrational_entropy_J_per_K_mol_atoms": null, "isochoric_heat_capacity_J_per_K_mol_atoms": null}, "structure": {"cell": {"a": 13.467, "c": 9.712}, "sites": [["Sr", "3a", 0, 0, 0], ["Sr", "18f", 0.0284, 0.4522, 0.3222], ["Zr", "3b", 0, 0, 0.5], ["Si", "18f", 0.0553, 0.2198, 0.2612], ["O", "9e", 0.5, 0, 0], ["O", "18f", 0.0077, 0.8743, 0.6164], ["O", "18f", 0.0355, 0.7412, 0.7845], ["O", "18f", 0.073, 0.8909, 0.1394]], "relaxed_in": "r²SCAN", "starting_structure": "a calculated one from the Materials Project"}, "ground_state": {"method": "r²SCAN", "program": "our DFT code", "energy_above_hull_meV_per_atom": 24, "magnetic_order": "none"}, "notes_on_the_results": {"notes": ["There are imaginary modes at 4 of the 4 wavevectors that were calculated. The lowest calculated mode is 51i cm⁻¹ at Γ. It has 56% of its kinetic energy on O and 37% on Sr. O moves furthest. So the crystal would distort at 0 K, unless zero-point motion prevents it. Heat can make such a structure stable, which harmonic phonons can't show.", "The sums over the modes don't count as values, since they need every mode to be real. With every imaginary mode, which is 0.6% of all, taken as a real one of the same size, the sums over the zone give a mean frequency of 407 cm⁻¹, a zero-point energy of 75.8 meV per atom, and at 298 K an entropy of 21.8 and a heat capacity of 17.9 J/(K·mol of atoms). The lowest gap in the spectrum runs from 248 to 270 cm⁻¹."]}, "run_times": {"this_property": ["Our DFT code, r²SCAN single point (35 atoms, 32 k-points): 26 s on 4 vCPUs (AMD EPYC).", "Our DFT code, r²SCAN single point, 167 runs: from 12 s (35 atoms, 32 k-points) to 35 s (70 atoms, 16 k-points) on 16 vCPUs (AMD EPYC), summing to 67 min.", "Our DFT code, r²SCAN DFPT permittivity and Born charges with their ground state (35 atoms, 3×3×3 k-mesh, further k-points of its own for the field's response): 17 s on 16 vCPUs (AMD EPYC).", "phonopy, phonon spectrum and thermal properties from given force constants (35 atoms): 25 s on 4 vCPUs (Intel Xeon).", "phonopy, phonon density of states from given force constants (35 atoms): 4 s on 4 vCPUs (Intel Xeon).", "phonopy, phonon dispersion from given force constants (35 atoms): 2 s on 4 vCPUs (Intel Xeon).", "Together these used 18 vCPU-hours."]}}